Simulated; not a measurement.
{"formula": "La5Ir2Pt2", "space_group": "Cmce", "property": "orbital make-up of the electronic states", "method": {"name": "r²SCAN, with Löwdin's projections of the states", "program": "our DFT code", "known_error": "In our tests on 61 crystals, our DFT code and VASP agreed within 0.05 eV on a centre and 1 point on a share nine times in ten, but another choice of orbitals often changes a share by 10 to 60% of itself, and typically moves a centre by 0.1 eV, or by 0.3 for an early metal's d and 0.7 for a metal's p."}, "notes": ["Our DFT code projects the states on free atoms' orbitals, made orthogonal by Löwdin's method, and our own script averages over energy, so counts and shares are approximate.", "A shell's centre is the mean energy of the middle 80% of its filled states, over all its element's atoms, and its marks are the means around their 10% and 90% points. Its count includes its share of the bonds, so a formally empty shell has one too.", "Energies are from the Fermi level, and states are counted down to −12 eV, or −17 for La 5d. A shell may have gaps between its marks, so its centre is a mean and needn't be a level. Weight in a distant band can pull a mark far out, and the centre too.", "Densities of states are of both spins, and are converged to about 5%, except beside narrow peaks and in dips. Those at the Fermi level are averaged over about 0.1 eV, so beside a steep edge they take in its tail.", "The rest of the states lies in shells that aren't named, such as most elements' outer s, or in no orbital, as between the atoms. Most metals' empty p shells aren't projected on, so their neighbours' counts and shares take in part of that weight.", "The d shell of La is wide enough to take in part of the neighbours' states, so its weight in the filled states and at the Fermi level can be too high.", "The f shell of La is empty in the free atom, so its count is mixed in from other states, and its weight in the filled states and at the Fermi level depends much on the projection.", "These states are calculated without spin–orbit coupling, which would split Ir 5d and Pt 5d."], "structure": {"cell": {"a": 15.039, "b": 7.933, "c": 7.84}, "sites": [["La", "4a", 0, 0, 0], ["La", "16g", 0.134, 0.173, 0.3343], ["Ir", "8f", 0, 0.1304, 0.6292], ["Pt", "8d", 0.2037, 0, 0]], "relaxed_in": "r²SCAN", "starting_structure": "a calculated one from the Alexandria database"}, "values": {"filled_shells": {"La 5d": {"electrons_per_atom": 2.1, "centre_eV": -2.6, "lower_mark_eV": -4.2, "upper_mark_eV": -0.4}, "La 4f": {"electrons_per_atom": 0.2, "centre_eV": -2.23, "lower_mark_eV": -3.6, "upper_mark_eV": -0.4}, "Ir 5d": {"electrons_per_atom": 8.1, "centre_eV": -2.48, "lower_mark_eV": -3.5, "upper_mark_eV": -1.6}, "Pt 5d": {"electrons_per_atom": 9.0, "centre_eV": -3.37, "lower_mark_eV": -3.9, "upper_mark_eV": -2.7}}, "states_at_the_fermi_level_per_eV_per_atom": 0.52, "mean_states_per_eV_per_atom_in_ranges_from_the_fermi_level": {"−1.5 to 0 eV": 0.48, "−0.3 to 0 eV": 0.49, "0 to 0.3 eV": 0.63, "0 to 1.5 eV": 1.04}, "shares_at_the_fermi_level_percent": {"La 5d": 64, "La 4f": 7, "Ir 5d": 6, "Pt 5d": 4, "the rest": 19}, "states_at_the_fermi_level_per_eV_per_atom_of_its_element": {"La 5d": 0.6, "La 4f": 0.063, "Ir 5d": 0.14, "Pt 5d": 0.091}}, "ground_state": {"method": "r²SCAN", "program": "our DFT code", "energy_above_hull_meV_per_atom": 38, "magnetic_order": "none"}, "notes_on_the_results": {"notes": ["Within 1.5 eV of the Fermi level the density of states, per eV and atom and averaged over about 0.1 eV, is highest (1.27) at +1.20 eV. Unaveraged, it is under 0.002, as in a gap or a very light band, from about −1.22 to −1.02 eV."]}, "run_times": {"this_property": ["Our DFT code, r²SCAN single point with density of states (18 atoms, 5×5×5 k-mesh, 900-point k-mesh for the density of states): 2.6 min on 16 vCPUs (Intel Xeon)."]}}